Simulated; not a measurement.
{"formula": "La3Mn4AmO12", "space_group": "Pm", "property": "magnetic ground state among collinear orders", "method": {"name": "r²SCAN+U (U = 1.7 eV on Mn)", "program": "dft", "known_error": "On oxides and halides with a U in our tests, it told rightly whether a magnet has a net moment or is an antiferromagnet in 158 of 184, missed measured ordered moments by 0.3 μB on average, and gave an order to 10 of 11 that really have none."}, "notes": ["The moments are spins alone, and a site's is that within a sphere whose radius is about 0.4 of its atom's shortest bond.", "A label such as Mn1 counts that element's sites, in the structure's order.", "The values with spin–orbit coupling rest on a further run, with no atom moved and the spins started along c. All the others leave it out.", "The polarisation is averaged over about 0.1 eV.", "Nearly all the compounds of Am from which the hull is built are copies of like elements' compounds, so a missing competing phase is likelier than usual.", "A partly filled 5f shell has several states in r²SCAN, and a calculation can end in one that is up to 0.1 eV per atom above the lowest, with another gap and another ranking of the magnetic orders. In our tests against measurement, r²SCAN bound trivalent americium too weakly, by about 0.8 eV for each Am atom, and tetravalent by 0.4. So it can make americium divalent where it really isn't.", "The moments on americium are the spins alone, without the orbital moment. In trivalent americium, the usual kind, the orbital moment cancels the spin, so americium may really have no moment."], "caution": "Some of these results are doubtful; see the notes after them.", "values": {"magnetic_order": "ferrimagnetic", "kind_of_order_is_decided_in_this_method": false, "net_moment_μB_per_formula_unit": 10.0, "magnetisation_T": 0.48, "site_moments_μB": {"Mn1": 3.43, "Mn2": 3.48, "Am": -5.43}, "spin_polarisation_at_fermi_level_percent": 77, "whole_band_gap_of_the_insulating_spin_eV": 0.69, "with_spin_orbit": {"sizes_of_spin_moments_μB": {"Mn": 3.45, "Am": 5.24}, "net_spin_moment_μB_per_formula_unit": 10.17}, "without_it_on_the_same_k_points": {"sizes_of_spin_moments_μB": {"Mn": 3.46, "Am": 5.43}, "net_spin_moment_μB_per_formula_unit": 10.0}, "list_of_orders": [{"order": "the ground state's order (spins opposed in all of the Am–Mn2 pairs at 3.23 Å, all at 3.59 Å, none of the Mn1–Mn1 pairs at 3.90 Å, none of the Mn1–Mn2 pairs at 3.90 Å, none of the Mn2–Mn2 pairs at 3.91 Å and none at 3.94 Å)", "energy_meV_per_magnetic_atom": -0.8}, {"order": "parallel spins", "energy_meV_per_magnetic_atom": 0}, {"order": "spins opposed in none of the Am–Mn2 pairs at 3.23 Å, none at 3.59 Å, none of the Mn1–Mn1 pairs at 3.90 Å, none of the Mn1–Mn2 pairs at 3.90 Å, none of the Mn2–Mn2 pairs at 3.91 Å and all at 3.94 Å", "energy_meV_per_magnetic_atom": 34}, {"order": "spins opposed in half of the Am–Mn2 pairs at 3.23 Å, half at 3.59 Å, all of the Mn1–Mn1 pairs at 3.90 Å, all of the Mn1–Mn2 pairs at 3.90 Å, all of the Mn2–Mn2 pairs at 3.91 Å and all at 3.94 Å", "energy_meV_per_magnetic_atom": 234}]}, "structure": {"cell": {"a": 5.503, "b": 7.816, "c": 5.621, "beta": 90.56}, "sites": [["La", "1a", 0, 0, 0], ["La", "1a", 0.485, 0, 0.4995], ["La", "1b", 0.4997, 0.5, 0.5814], ["Mn", "2c", 0.4922, 0.2519, 0.0407], ["Mn", "2c", 0.9927, 0.2514, 0.5411], ["Am", "1b", 0.9864, 0.5, 0.0878], ["O", "1a", 0.5628, 0, 0.0533], ["O", "1a", 0.9207, 0, 0.5543], ["O", "1b", 0.0627, 0.5, 0.5228], ["O", "1b", 0.4083, 0.5, 0.0242], ["O", "2c", 0.2096, 0.2157, 0.2426], ["O", "2c", 0.2786, 0.2114, 0.744], ["O", "2c", 0.7087, 0.2889, 0.3351], ["O", "2c", 0.7786, 0.2924, 0.8432]], "relaxed_in": "r²SCAN+U (U = 1.7 eV on Mn)", "starting_structure": "a guess, made by putting other elements into another crystal's structure, with its cell estimated from like compounds, by learned potentials and a fit to DFT's volumes"}, "ground_state": {"method": "r²SCAN+U", "program": "dft", "energy_above_hull_meV_per_atom": 10}, "notes_on_the_results": {"notes": ["By their coarse meshes of k-points, the list's energies can be several meV off.", "The magnetic order is undecided, since the lowest states are too close to rank with confidence. One of them has a net moment of 22.0 μB per formula unit, and the values are for another. Spins are opposed in all of the Am–Mn2 pairs at 3.20 Å and in all of the Am–Mn1 pairs at 3.35 Å. The pairs that O bridges at over 140° are Mn–O–Mn at 3.88 Å (153 to 157°) and 3.93 Å (153 to 157°), all parallel.", "This is the lowest state found from 40 collinear starts. The list's distances and energies, per Mn or Am atom, are from rougher runs with fewer k-points, on the structure relaxed from parallel spins. With the two compared states relaxed and with the full k-points, this state lies 2.2 meV per Mn or Am atom below parallel spins. The list leaves out further states, from +34 up.", "The electrons with a U may settle in several states, and this is the lowest that a search found in this cell.", "It is a half-metal, with its gap in the minority spin. The polarisation's average reaches an edge of that gap, so the polarisation isn't a half-metal's 100% in the other spin, and the crystal may only be near one. r²SCAN puts the filled 5f levels of americium too high and the empty ones too low, which can close a gap, and then makes its magnetic order and spin polarisation unreliable.", "The crystal comes out as a metal with its U, which suits insulators: a U favours moments, and an order of charges or orbitals that would open a gap can be missed."]}}